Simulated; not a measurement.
{"formula": "Na4BiIn3O8", "space_group": "R-3m", "property": "spin–orbit splittings at the band edges", "method": {"name": "r²SCAN with spin–orbit coupling", "program": "dft", "known_error": "In our tests on 11 semiconductors with no atom heavier than tellurium, r²SCAN's split-off energies were typically 5% under the measured ones (in Carrier and Wei, arXiv:cond-mat/0403409), while its gaps are usually too narrow, and its spin splittings have had only one test against measurement (Sakano et al., arXiv:1205.3005)."}, "notes": ["The bands, and so the gap, were made self-consistent with spin–orbit coupling, with no atom moved.", "The crystal has an inversion, which with time reversal keeps every level twofold, so no band's spins are split.", "Coordinates of k are in the reciprocal axes of the conventional cell.", "The remaining notes are on the crystal's structure and ground state.", "The gap of an oxide of Zn, Cd, In or tetravalent Sn in r²SCAN is often half the real one."], "structure": {"cell": {"a": 6.634, "c": 16.439}, "sites": [["Na", "3a", 0, 0, 0], ["Na", "9e", 0.5, 0, 0], ["Bi", "3b", 0, 0, 0.5], ["In", "9d", 0.5, 0, 0.5], ["O", "6c", 0, 0, 0.2378], ["O", "18h", 0.1577, 0.8423, 0.0939]], "relaxed_in": "r²SCAN", "starting_structure": "a calculated one from the Alexandria database"}, "values": {"r²SCAN_gap_without_the_coupling_eV": 1.78, "r²SCAN_gap_with_the_coupling_eV": 1.77, "valence_top_at": "near k = (0.31, 0.37, 0.5)", "conduction_bottom_at": "Γ", "valence_spin_splitting_meV": 0, "valence_spin_splitting_coefficient_α_eV_Å": 0, "conduction_spin_splitting_meV": 0, "conduction_spin_splitting_coefficient_α_eV_Å": 0}, "ground_state": {"method": "r²SCAN", "program": "dft", "energy_above_hull_meV_per_atom": 49, "magnetic_order": "none"}, "notes_on_the_results": {"notes": ["Without the coupling, neither edge is a threefold level that lies clear of the other bands, so no split-off energy is given."]}, "run_times": {"this_property": ["r²SCAN+SOC single point with band energies (16 atoms, 50 k-points, with a search for the band edges over many further k-points): 6 s on 16 vCPUs (AMD EPYC)."]}}